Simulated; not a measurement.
{"formula": "TiV2Co9", "space_group": "P4/mmm", "property": "electric field gradients and quadrupole couplings", "method": {"name": "r²SCAN", "program": "dft", "known_error": "In our tests on 74 crystals, none a known magnet or with a U, 83 quadrupole couplings lay typically 10% from the measured ones, but small ones can be far off, and in four salts with nearly degenerate d orbitals Fe's Mössbauer splittings were mostly 1.6 to 3 times too large."}, "notes": ["The gradients are for atoms at rest. Vzz is the tensor's principal value of largest size. A coupling is the size of eQVzz/h, for the isotope's tabulated quadrupole moment Q (Stone, IAEA, INDC(NDS)-0833, 2021). A site's number counts its element's sites in the structure's order.", "The gradients are those of the magnetic state, whose order, uneven filling of the orbitals or slight distortion can give a site a gradient or an asymmetry that the structure's symmetry forbids. Where it makes a site's atoms differ, the largest is given. An NQR line leaves out the hyperfine field of that order, which would split it.", "The remaining notes are on the crystal's structure and ground state.", "r²SCAN puts the magnetic metals Cr, Fe and Co too low in energy beside many of their compounds, so one that has been made can seem unstable, most of all where that element is among its competing phases.", "r²SCAN can give a metal moments that are too large, or that the real one lacks, and can choose the wrong order."], "caution": "Some of these results are doubtful; see the notes after them.", "structure": {"cell": {"a": 3.539, "c": 10.618}, "sites": [["Ti", "1a", 0, 0, 0], ["V", "2g", 0, 0, 0.3329], ["Co", "1c", 0.5, 0.5, 0], ["Co", "2e", 0, 0.5, 0.5], ["Co", "2h", 0.5, 0.5, 0.3361], ["Co", "4i", 0, 0.5, 0.1739]], "relaxed_in": "r²SCAN", "starting_structure": "a calculated one from the Alexandria database"}, "values": {"sites": {"Ti": {"Vzz_1e21_V_per_m2": 0.05, "asymmetry": 0.0, "isotope": "49Ti", "quadrupole_coupling_size_MHz": 0.277, "highest_NQR_line_MHz": 0.059}, "V": {"Vzz_1e21_V_per_m2": 0.05, "asymmetry": 0.0, "Vzz_axis": "along c", "isotope": "51V", "quadrupole_coupling_size_MHz": 0.065, "highest_NQR_line_MHz": 0.014}, "Co1": {"Vzz_1e21_V_per_m2": -4.07, "asymmetry": 0.0, "isotope": "59Co", "quadrupole_coupling_size_MHz": 41.3, "highest_NQR_line_MHz": 8.85}, "Co2": {"Vzz_1e21_V_per_m2": -1.39, "asymmetry": 0.27, "isotope": "59Co", "quadrupole_coupling_size_MHz": 14.1, "highest_NQR_line_MHz": 3.01}, "Co3": {"Vzz_1e21_V_per_m2": 0.02}, "Co4": {"Vzz_1e21_V_per_m2": -1.68, "asymmetry": 0.42, "isotope": "59Co", "quadrupole_coupling_size_MHz": 17.1, "highest_NQR_line_MHz": 3.6}}}, "ground_state": {"method": "r²SCAN", "program": "dft", "energy_above_hull_meV_per_atom": 39, "magnetic_order": "ferrimagnetic"}, "notes_on_the_results": {"notes": ["At V, a coarser mesh of k-points changes the gradient by 23%.", "By Löwdin's projections, V's d orbitals hold 3.96 electrons, and dxy + dx²−y² − (dxz + dyz)/2 − dz² is 0.00, with z along the axis of Vzz. These counts move charge from anions to cations, so they compare only between sites with like neighbours, and to about 0.03 electron. A positive imbalance makes Vzz more positive, but uneven p orbitals, which aren't counted, often outweigh it.", "At Ti, Co1, Co2, Co3 and Co4, a coarser mesh of k-points may change the gradient by up to a quarter, or by 0.04 × 10²¹ V/m² where it is small.", "At Co3 the asymmetry comes out as 0.00, and 59Co's coupling and highest NQR line as 0.24 and 0.052 MHz. Only Vzz is given as a value, and it shows only that the gradient is near zero, since in a metal so small a one may be mostly the k-mesh's noise."]}, "run_times": {"this_property": ["r²SCAN single point with electric field gradients, 2 runs (12 atoms, spin-polarised): 44 s (726 k-points) and 53 s (1,352 k-points) on 16 vCPUs (AMD EPYC).", "r²SCAN single point (12 atoms, 726 k-points, spin-polarised): 51 s on 16 vCPUs (AMD EPYC).", "Together these used 39 vCPU-minutes."]}}